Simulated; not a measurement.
{"formula": "SnTe", "space_group": "Fm-3m", "property": "the elastic constants, and the bulk, shear and Young's moduli", "method": {"name": "small strains, starting from the crystal as relaxed in optB86b-vdW", "program": "VASP 6.6.1", "run_in": "optB86b-vdW", "as_run": ["VASP strained the relaxed crystal, in optB86b-vdW."], "in_general": "The cell is strained slightly along each independent direction, its atoms are relaxed, and the elastic constants are read from the stresses, in the ground state's own method and magnetic order. The moduli are Hill's means for a dense polycrystal at 0 K. They say how a perfect crystal gives at first, and nothing of when it yields or breaks. Our DFT code, VASP or ABINIT gives the forces and stresses, and our own scripts fit the constants to them. Outside our DFT code they also relax the atoms, and they correct VASP's stress for its cutoff."}, "notes": ["VASP strained the relaxed crystal, in optB86b-vdW."], "caution": "Some of these results are doubtful; see the notes after them.", "values": {"bulk_modulus_in_GPa": 44, "shear_modulus_in_GPa": 29, "Young's_modulus_in_GPa": 71}, "structure": {"cell": {"a": 6.358}, "sites": [["Sn", "4a", 0, 0, 0], ["Te", "4b", 0.5, 0.5, 0.5]], "relaxed_in": "optB86b-vdW", "starting_structure": "a measured one from the Crystallography Open Database"}, "notes_on_the_results": {"notes": ["Elastic constants in GPa (atoms relaxed under strains of about 1%): C₁₁ = 128, C₁₂ = 1.4, C₄₄ = 16.2.", "A polycrystal, by Hill's mean: bulk modulus 43.8 GPa, shear modulus 29.1 GPa, Young's modulus 71.4 GPa, Poisson's ratio 0.23. The crystal is so anisotropic that the mean is only a rough guide, since Reuss's and Voigt's bounds put the shear modulus between 23.1 and 35.1 GPa."]}, "run_times": {"this_calculation": ["The learned potential PET-OMat, finite-difference Hessian to precondition DFT's relaxation, 2 runs (2 atoms): 1 s each on 4 vCPUs (AMD EPYC).", "VASP, optB86b-vdW relaxation in a fixed cell for the elastic constants, 2 runs (2 atoms, 9×9×9 k-mesh, 1 step): 55 to 59 s each on 16 vCPUs (AMD EPYC).", "Together these used 31 vCPU-minutes."]}}